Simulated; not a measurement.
{"formula": "Tl2MgNp3O12", "space_group": "C2/m", "property": "refractive index and optical absorption", "method": {"name": "r²SCAN by independent particles, moved to HSE06's gap, without excitons, local fields, phonons or spin–orbit coupling", "program": "dft", "known_error": "We have no test on magnets, and in our tests on 54 other crystals with direct gaps over 1.2 eV, it missed the refractive index measured below the gap by 3% on average."}, "notes": ["Spin–orbit coupling, which is left out, splits a partly filled f shell, and may change the gap and this spectrum markedly.", "The onsets share the error of HSE06's gap. We have no test on such magnets, and in our tests on four magnetic dioxides of actinides HSE06 missed the measured gap by 0.3 eV on average.", "Coordinates of k are in the reciprocal axes of the conventional cell.", "The remaining notes are on the crystal's structure and ground state.", "A partly filled 5f shell has several states in r²SCAN, and a calculation can end in one that is up to 0.1 eV per atom above the lowest, with another gap and another ranking of the magnetic orders. An order of the 5f electrons can distort a crystal far more here than it really does: in our tests it strained a cubic one by 3.5%.", "The ground state's moments on neptunium are the spins alone, without the orbital moments that spin–orbit coupling brings. The real moments on neptunium, and their order, may be quite different, or they may vanish.", "r²SCAN puts the filled 5f levels of neptunium too high and the empty ones too low, so the real gap may be much wider than r²SCAN's, as it was by 1.5 to 2 eV in our tests of three dioxides.", "The ground state's two gaps alone don't show whether spin–orbit coupling has inverted the bands.", "With spin–orbit coupling a gap in r²SCAN is usually too narrow, unless the bands are inverted, so it needn't be nearer the real one than the gap without.", "r²SCAN can choose the wrong magnetic order, or give one to a crystal that really has none."], "caution": "Some of these results are doubtful; see the notes after them.", "structure": {"cell": {"a": 12.568, "b": 7.922, "c": 7.373, "beta": 120.57}, "sites": [["Tl", "4i", 0.3278, 0, 0.4904], ["Mg", "2a", 0, 0, 0], ["Np", "2c", 0, 0, 0.5], ["Np", "4e", 0.25, 0.25, 0], ["O", "4i", 0.0616, 0, 0.3166], ["O", "4i", 0.3168, 0, 0.0755], ["O", "8j", 0.1303, 0.1851, 0.0613], ["O", "8j", 0.1326, 0.196, 0.6836]], "relaxed_in": "r²SCAN", "starting_structure": "a calculated one from the Alexandria database"}, "values": {"refractive_index_at_long_wavelengths": 2.08, "electronic_permittivity": 4.33, "refractive_index_at_589_nm": 2.16, "refractive_index_at_589_nm_by_polarisation": {"at 9° from a": 2.08, "nearly perpendicular to the ab plane": 2.2, "along b": 2.21}, "birefringence_at_long_wavelengths": 0.08, "birefringence_at_589_nm": 0.128, "abbe_number": null, "onset_of_direct_absorption_at_1_per_μm_eV": 2.61, "onset_above_band_gap_eV": 0.07, "onset_of_direct_absorption_at_10_per_μm_eV": 3.98, "direct_absorption_at_589_nm_per_μm": 0, "efficiency_of_an_ideal_solar_cell_0.5_μm_thick_by_direct_absorption_percent": 3.0}, "ground_state": {"method": "r²SCAN", "program": "dft", "energy_above_hull_meV_per_atom": 65, "magnetic_order": "ferromagnetic", "kind_of_order_is_decided_in_this_method": false}, "notes_on_the_results": {"notes": ["Every transition is moved up by 1.98 eV, which makes the least direct gap 2.60 eV, as in HSE06. The band gap in HSE06 is 2.54 eV, and without a phonon or the flip of a spin nothing is absorbed between the two.", "The transition across r²SCAN's least direct gap, at the zone-boundary point k = (0, 0, 0.5), is forbidden or nearly so: its Kane energy 2|p|²/m is under 0.01 eV. The first transition at that point whose mean Kane energy is 1 eV or more lies 1.81 eV higher.", "Some polarisation reaches 1 per μm at 2.60 eV, but from 2.71 to 3.46 eV none does, and only at 4.07 eV do they all. The first polarisation lies at 54° from c and the last at 11° from a, 78° apart. In between, the strongest absorption falls back to 0.00 per μm, at 2.82 eV.", "Up to 10 eV, the mean ε₂, smoothed by 0.1 eV, has peaks of 4.1 at 4.5 eV, 4.3 at 7.3 eV, 4.7 at 8.5 eV and 4.2 at 9.8 eV.", "The mean index rises by 0.0890 from 656 to 486 nm, for an Abbe number of 13.1, which doesn't count, since the crystal absorbs at or near those wavelengths.", "Sunlight (AM1.5G) offers 5.7 mA/cm² above the band gap of 2.54 eV, of which a film 500 nm thick on a mirror, with no reflection at its front, absorbs 1.5 by direct transitions. With only the radiative loss of a perfect absorber with that gap, a film's efficiency would be 3.0%. That is as uncertain as the absorption near the edge.", "The shift exceeds the gap that it corrects, so the strength of the absorption near the edge is uncertain. Where that absorption is strong, the index is uncertain too, even at long wavelengths. In a magnet one shift for all transitions is crude, and those within an ion's own shell, which colour many such crystals, are missing. With Tl and Np, spin–orbit coupling could lower the edge by anything from almost nothing to about 1.2 eV, and no value from this spectrum is corrected for that. If p, d or f levels of Tl and Np form a band edge, spin–orbit coupling mixes them, which can brighten a weak or forbidden transition, though not one that parity forbids, and can shrink the spread between polarisations. r²SCAN misplaces the f levels of Np, so the transitions from or to them are unreliable.", "A weaker band lies below the main absorption, and the onset at 1 per μm may be either's.", "The remaining notes are on the crystal's structure and ground state.", "The crystal's relaxation moved far from the starting structure.", "The crystal's relaxation began in space group R-3m with 18 atoms in the primitive cell, and didn't keep that symmetry.", "The magnetic order is undecided, since the orders that were compared may have ended in different structures or states."]}, "run_times": {"this_property": ["HSE06 single point with band energies, 2 runs (18 atoms, 3×3×3 k-mesh, bands at 5 k-points, spin-polarised): 4.5 to 7.1 min each on 16 vCPUs (Intel Xeon).", "PBEsol+U single point, 2 runs (18 atoms, 2×2×2 k-mesh, spin-polarised): 15 to 18 s each on 4 vCPUs (AMD EPYC).", "PBEsol+U search for the lowest filling of the orbitals (18 atoms, 2×2×2 k-mesh, spin-polarised, light settings): 37 s on 4 vCPUs (AMD EPYC).", "r²SCAN single point with independent-particle optics, 2 runs (18 atoms, 400 k-points, spin-polarised): 2.7 min (1 k-point for the optics, 61 empty bands) and 31 min (100 empty bands, k·p interpolation between the k-points) on 16 vCPUs (Intel Xeon).", "Together these used 12 vCPU-hours."]}}